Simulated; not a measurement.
{"formula": "Sc2TiO5", "space_group": "Pnma", "property": "large polarons", "method": {"name": "r²SCAN, by Fröhlich's model and Feynman's solution of it, from the band masses, the Born charges and the vibrations at Γ", "program": "dft", "known_error": "In our tests on six simple semiconductors and halides, the electrons' coupling lay within 20% of the value that follows from measurements in five (listed by Devreese, arXiv:cond-mat/0004497) and was half of it in CuCl (whose measured phonon we took from memory), and holes, edges of d or f bands and compounds of Pb, Bi or Po weren't tested."}, "notes": ["Masses are in electron masses, at the polar phonons' energy from each band edge, and α is the Fröhlich coupling. The model leaves out short-range forces, which can trap a carrier whatever its α.", "Here k is in the reciprocal vectors of the cell that is given.", "The remaining notes are on the crystal's structure and ground state.", "In a wide-gap oxide of Ti, V, Nb, Ta, Mo or W, the gap in r²SCAN is typically 0 to 15% below the measured edge of absorption, by our tests."], "caution": "Some of these results are doubtful; see the notes after them.", "structure": {"cell": {"a": 7.02, "b": 3.515, "c": 14.432}, "sites": [["Sc", "4c", 0.0715, 0.25, 0.0968], ["Sc", "4c", 0.1484, 0.25, 0.7264], ["Ti", "4c", 0.1278, 0.25, 0.4285], ["O", "4c", 0.2879, 0.25, 0.3284], ["O", "4c", 0.353, 0.25, 0.5063], ["O", "4c", 0.3706, 0.25, 0.1486], ["O", "4c", 0.4232, 0.25, 0.6855], ["O", "4c", 0.4394, 0.25, 0.9461]], "relaxed_in": "r²SCAN", "starting_structure": "a calculated one from the Alexandria database"}, "values": {"electron_frohlich_coupling": 4.85, "electron_polaron_binding_meV": 398, "electron_polaron_mass_m_e": null, "hole_frohlich_coupling": null, "hole_polaron_binding_meV": null, "hole_polaron_mass_m_e": null, "mean_longitudinal_polar_phonon_meV": 79}, "ground_state": {"method": "r²SCAN", "program": "dft", "energy_above_hull_meV_per_atom": 32, "magnetic_order": "none"}, "notes_on_the_results": {"notes": ["ε∞ is 4.99 and ε₀ is 31.3, and 1/ε∞ − 1/ε₀, as a mean over directions, is 0.168. The longitudinal polar modes that screen most lie between 42 and 107 meV.", "Electrons, at the zone-boundary point k = (0.5, 0, 0): the conductivity mass is 1.8, and α uses ⟨√m⟩² = 4.2, over 2 bands. Summed over the polar modes, α is 4.85, and with a mean phonon of 76 meV the length √(ħ/2mω) is 3.5 Å. The polaron is bound by 398 meV, and its mass is 17. With the band's anisotropy, the coupling is taken to add to the polaron's mass as α = 6.49 would in a round band. The bands' mixing, which is left out, would make the polaron heavier. By direction and band, the masses run from about 0.80 to 190 or more, so one mass stands for them only roughly. The polaron's mass counts as no value, since at so strong a coupling it rises steeply with any error in α, and the carrier may trap itself.", "Holes, at Γ: the conductivity mass is 1.1, and α uses ⟨√m⟩² = 5.3. Summed over the polar modes, α is 5.27, and with a mean phonon of 78 meV the length √(ħ/2mω) is 3.0 Å. That is only a few atomic spacings, so the model's values are rough, and the carrier may well trap itself and hop. The polaron is bound by 446 meV, and its mass is 2.4. With the band's anisotropy, the coupling is taken to add to the polaron's mass as α = 3.56 would in a round band. By direction and band, the masses run from about 2.4 to 16 or more, so one mass stands for them only roughly. None of these numbers for the holes counts as a value, since in some directions their band turns back short of the energy at which its mass is fitted, which can make the conductivity mass several times too light.", "The remaining notes are on the crystal's structure and ground state.", "The crystal lies 32 meV per atom above another structure of this formula, one from the Materials Project in space group Cmc2_1."]}, "run_times": {"this_property": ["r²SCAN DFPT Γ-point phonons, permittivity and Born charges with their ground state (32 atoms, 30 k-points, further k-points of its own for the field's response): 2.8 min on 16 vCPUs (Intel Xeon).", "r²SCAN single point with band energies, 2 runs (32 atoms, 30 k-points, bands at 56 k-points): 9 to 10 s each on 16 vCPUs (AMD EPYC).", "Together these used 50 vCPU-minutes."]}}